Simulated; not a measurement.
{"formula": "CsTlThCl6", "space_group": "P-31c", "property": "effective masses", "method": {"name": "r²SCAN+rVV10 without spin–orbit coupling or phonons, as the bare bands' conductivity masses, averaged over each edge's carriers at 300 K", "program": "The DFT code and BoltzTraP2 26.3.1", "known_error": "We have no test on the bands of thorium, whose masses depend strongly on the functional."}, "notes": ["A carrier's mass is the harmonic mean over directions.", "The distance to the next band is the least at one k-point, among the states within 0.1 eV of the edge.", "A density-of-states mass gives the effective density of states at 300 K, and can lie under the conductivity mass where a band isn't parabolic.", "In reality an actinide's 5f bands are much changed by spin–orbit coupling and by correlation, which are left out, so the figures for any edge that is made of them are only a rough guide.", "The remaining notes are on the crystal's structure and ground state.", "Without spin–orbit coupling, the gap in r²SCAN+rVV10 of a halide of Tl or Pb is typically about 10% too narrow.", "With spin–orbit coupling a gap in r²SCAN+rVV10 is usually too narrow, so it needn't be nearer the real one than the gap without."], "values": {"electron_mass_mₑ": 1.3, "electron_masses_by_direction_mₑ": {"in the ab plane": 2.4, "along c": 0.65}, "electron_density_of_states_mass_mₑ": 1.4, "effective_density_of_conduction_states_at_300_K_per_cm3": 4e+19, "conduction_bottom_at": "Γ", "distance_to_the_next_conduction_band_eV": 0.45, "hole_mass_mₑ": 2.4, "hole_masses_by_direction_mₑ": {"in the ab plane": 2.9, "along c": 1.8}, "hole_density_of_states_mass_mₑ": 2.0, "effective_density_of_valence_states_at_300_K_per_cm3": 7.2e+19, "valence_top_at": "Γ", "distance_to_the_next_valence_band_eV": 0.21}, "structure": {"cell": {"a": 8.313, "c": 10.666}, "sites": [["Cs", "2c", "1/3", "2/3", 0.25], ["Tl", "2b", 0, 0, 0], ["Th", "2d", "2/3", "1/3", 0.25], ["Cl", "12i", 0.0738, 0.39, 0.6095]], "relaxed_in": "r²SCAN+rVV10", "starting_structure": "a calculated one from the Alexandria database"}, "ground_state": {"method": "r²SCAN+rVV10", "program": "dft", "energy_above_hull_meV_per_atom": 89, "magnetic_order": "none"}, "run_times": {"this_property": ["r²SCAN+rVV10 single point with band energies, 6 runs (18 atoms, 3×3×3 k-mesh): from 4 s (bands at 16 k-points) to 68 s (bands at 320 k-points) on 16 vCPUs, summing to 2.9 min.", "BoltzTraP2, band interpolation and Boltzmann transport (18 atoms, 7 bands, 352 irreducible k-points): 8 s on 4 vCPUs (AMD EPYC).", "Together these used 47 vCPU-minutes."]}}